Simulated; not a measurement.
{"formula": "La6AuSe5", "space_group": "C2/m", "property": "orbital make-up of the electronic states", "method": {"name": "r²SCAN+rVV10, with Löwdin's projections of the states", "program": "our DFT code", "known_error": "In our tests on 61 crystals, our DFT code and VASP agreed within 0.05 eV on a centre and 1 point on a share nine times in ten, but another choice of orbitals often changes a share by 10 to 60% of itself, and typically moves a centre by 0.1 eV, or by 0.3 for an early metal's d and 0.7 for a metal's p."}, "notes": ["Our DFT code projects the states on free atoms' orbitals, made orthogonal by Löwdin's method, and our own script averages over energy, so counts and shares are approximate.", "A shell's centre is the mean energy of the middle 80% of its filled states, over all its element's atoms, and its marks are the means around their 10% and 90% points. Its count includes its share of the bonds, so a formally empty shell has one too.", "Energies are from the Fermi level, and states are counted down to −12 eV, or −17 for La 5d and Se 4p. A shell may have gaps between its marks, so its centre is a mean and needn't be a level. Weight in a distant band can pull a mark far out, and the centre too.", "Densities of states are of both spins, and are converged to about 5%, except beside narrow peaks and in dips. Those at the Fermi level are averaged over about 0.1 eV, so beside a steep edge they take in its tail.", "The rest of the states lies in shells that aren't named, such as most elements' outer s, or in no orbital, as between the atoms. Most metals' empty p shells aren't projected on, so their neighbours' counts and shares take in part of that weight.", "The d shell of La is wide enough to take in part of the neighbours' states, so its weight in the filled states and at the Fermi level can be too high.", "The f shell of La is empty in the free atom, so its count is mixed in from other states, and its weight in the filled states and at the Fermi level depends much on the projection.", "These states are calculated without spin–orbit coupling, which would split Au 5d and Se 4p."], "values": {"filled_shells": {"La 5d": {"electrons_per_atom": 2.2, "centre_eV": -2.87, "lower_mark_eV": null, "upper_mark_eV": -0.3}, "La 4f": {"electrons_per_atom": 0.2, "centre_eV": -2.62, "lower_mark_eV": -4.8, "upper_mark_eV": -0.2}, "Au 5d": {"electrons_per_atom": 9.5, "centre_eV": -5.17, "lower_mark_eV": -5.3, "upper_mark_eV": -4.7}, "Se 4p": {"electrons_per_atom": 4.4, "centre_eV": -4.26, "lower_mark_eV": -5.1, "upper_mark_eV": -3.6}}, "states_at_the_fermi_level_per_eV_per_atom": 0.53, "mean_states_per_eV_per_atom_in_ranges_from_the_fermi_level": {"−1.5 to 0 eV": 0.39, "−0.3 to 0 eV": 0.49, "0 to 0.3 eV": 0.52, "0 to 1.5 eV": 0.97}, "shares_at_the_fermi_level_percent": {"La 5d": 69, "La 4f": 12, "Se 4p": 6, "Au 5d": 1, "the rest": 13}, "states_at_the_fermi_level_per_eV_per_atom_of_its_element": {"La 5d": 0.73, "La 4f": 0.12, "Au 5d": 0.046, "Se 4p": 0.071}}, "structure": {"cell": {"a": 7.486, "b": 12.955, "c": 7.478, "beta": 109.49}, "sites": [["La", "4i", 0.2501, 0, 0.7496], ["La", "8j", 0.2504, 0.3331, 0.7507], ["Au", "2a", 0, 0, 0], ["Se", "2d", 0, 0.5, 0.5], ["Se", "4g", 0, 0.334, 0], ["Se", "4h", 0, 0.1682, 0.5]], "relaxed_in": "r²SCAN+rVV10", "starting_structure": "a calculated one from the Alexandria database"}, "ground_state": {"method": "r²SCAN+rVV10", "program": "our DFT code", "energy_above_hull_meV_per_atom": 8, "magnetic_order": "none"}, "notes_on_the_results": {"notes": ["Part of La 5d lies far down, among the s bands, which pull its lower mark down to −8.0 eV, so that isn't given as a value.", "Within 1.5 eV of the Fermi level the density of states, per eV and atom and averaged over about 0.1 eV, is highest (3.10) at the upper end of that range. Unaveraged, it is under 0.002, as in a gap or a very light band, from about −3.37 to −1.12 eV."]}, "run_times": {"this_property": ["Our DFT code, r²SCAN+rVV10 single point with density of states (12 atoms, 180 k-points, 1,210-point k-mesh for the density of states): 80 s on 16 vCPUs (AMD EPYC)."]}}